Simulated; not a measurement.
{"formula": "TaW7", "space_group": "Im-3m", "property": "a calculation that gave no result", "of": {"calculation": "a search for hops corrected by DFT", "settings": {"ion": "W", "by": "interstitial", "directions": 1}}, "method": {"name": "a search for hops corrected by DFT, for the crystal as relaxed in r²SCAN", "program": "UPET 0.3.1, and the DFT code"}, "structure": {"cell": {"a": 6.361}, "sites": [["Ta", "2a", 0, 0, 0], ["W", "6b", 0, 0.5, 0.5], ["W", "8c", 0.25, 0.25, 0.25]], "relaxed_in": "r²SCAN", "starting_structure": "an ordered model of a disordered alloy, made by putting other elements into a structure from the Materials Project or the Crystallography Open Database and relaxing it with the learned potential PET-OMat"}, "ground_state": {"method": "r²SCAN", "program": "dft", "energy_above_hull_meV_per_atom": 2, "magnetic_order": "none"}, "notes_on_the_results": {"notes": ["No barrier is given for interstitial W, since DFT didn't settle the interstitial in 10 steps from the learned potential's structure. The search ran in the learned potential PET-MAD, in a supercell of 64 atoms that repeats every 11.0 Å, with the crystal's lattice held. The interstitial is neutral, since the crystal is a metal. As the potential relaxes it in this supercell, without DFT, the interstitial can rest in several forms. Form A is a pair of W atoms 2.23 Å apart that share one W1 site. Form B, which is 0.17 eV higher, is a pair of W atoms 2.27 Å apart that share one W1 site. Form C, which is 0.21 eV higher, is a pair of W atoms 2.23 Å apart that share one W2 site. In r²SCAN, form A is the lowest, and form B is 0.09 eV higher and form C is 0.27 eV higher. Energies are counted from the interstitial's lowest form, and the potential's values, in the same supercell, are in brackets. Those, and the lengths of the hops, come from structures that the potential relaxed and DFT didn't. The interstitial's hop calculated in r²SCAN is one from form A to form B, in which 3 atoms move together, by 1.48, 1.13 and 1.11 Å, with its saddle at 1.51 eV (0.19). DFT's steps broke off before they had settled the form that is 0.09 eV higher and the saddle at 1.51 eV, so each of those energies is only the last step's, and is no result. The potential's own energies, on structures that it relaxed and DFT didn't, give 0.19 eV in this supercell. Taken as they stand, DFT's give a path in the bc plane at 1.51 eV. That figure comes from a run that broke down, so it is no result. In the supercell the potential has 0.21 eV for the saddle that limits its own easiest path, and on the same structures, with no atom moved, a second potential, PET-OMat, has 0.41 eV."]}, "run_times": {"this_calculation": ["The learned potential PET-MAD, relaxations and nudged elastic bands for an interstitial's hops (65 atoms, at least 7 paths, minima and saddles relaxed again with 257 atoms): 12 min on 16 vCPUs (AMD EPYC).", "The learned potential PET-MAD, finite-difference Hessian to precondition DFT's steps, 4 runs (65 atoms): 43 to 51 s each on 4 vCPUs (Intel Xeon), summing to 3.2 min.", "r²SCAN single point, 28 runs (65 atoms, 4×4×4 k-mesh): 54 s to 3.6 min each on 16 vCPUs (AMD EPYC), summing to 57 min.", "Together these used 19 vCPU-hours."]}}